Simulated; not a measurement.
{"formula": "CsAgH2", "space_group": "I-42d", "property": "relaxed structure and formation energy", "method": {"name": "r²SCAN", "program": "dft", "known_error": "On compounds other than oxides and halides in our tests, it missed measured formation enthalpies by 0.06 eV per atom and volumes by 1.6% on average. Its competing phases and elements may have used any of our builds. Put on one zero, their energies agreed within 0.13 meV per atom in nine of ten, but about one magnetic run in fifty ended in another state."}, "notes": ["A learned potential took the relaxation's first steps, and DFT finished it. No distortion of lower symmetry was looked for, except any that an order of spins or orbitals brings, so the crystal may be unstable against one.", "The hull is built from a list of measured and predicted phases of these elements, in the same method. Most of those were relaxed by a learned potential and then loosely by DFT, which in a few left the potential's cell as it was.", "In our tests the cohesive energies of 22 transition metals missed by 0.4 eV per atom on average, and a compound carries its elements' errors in proportion.", "The formation energy leaves out zero-point energy, which matters with so much hydrogen.", "The formation energy is relative to bcc Cs, fcc Ag and H₂ molecules.", "The gap in r²SCAN is typically 20 to 30% too narrow, by our tests."], "structure": {"cell": {"a": 6.052, "c": 8.541}, "sites": [["Cs", "4a", 0, 0, 0], ["Ag", "4b", 0, 0, 0.5], ["H", "8d", 0.4803, 0.25, 0.125]], "relaxed_in": "r²SCAN", "before_relaxation": {"source": "a calculated one from the Alexandria database", "space_group": "I-42d", "cell": {"a": 6.103, "c": 8.482}, "sites": [["Cs", "4a", 0, 0, 0], ["Ag", "4b", 0, 0, 0.5], ["H", "8d", 0.4639, 0.25, 0.125]]}}, "values": {"formation_energy_eV_per_atom": -0.13, "energy_above_hull_meV_per_atom": 10, "cohesive_energy_eV_per_atom": 2.19, "band_gap_eV": 2.68, "gap_is_direct": true, "least_direct_gap_eV": 2.68, "density_g_per_cm3": 5.15, "volume_Å3_per_atom": 19.56, "magnetic_order": "none", "dimensions_of_bonding": 3, "is_polar": false, "nearest_neighbours_Å": {"Ag–H": 1.86, "Cs–H": 3.45}, "neighbours": {"Cs": "12 H (4 at 3.45, 4 at 3.54 and 4 at 3.65 Å)", "Ag": "4 H at 1.86 Å [AgH₄ tetrahedron]", "H": "2 Ag at 1.86 Å (173° apart) and 6 Cs (2 at 3.45, 2 at 3.54 and 2 at 3.65 Å)"}, "shortest_distances_of_other_pairs_Å": {"Cs–Cs": 3.7, "Cs–Ag": 3.7, "Ag–Ag": 3.7}, "lowest_mixture_of_other_formulas": [{"formula": "Cs2AgH3", "space_group": "P2_1/c", "share_of_atoms": 0.75, "formation_energy_eV_per_atom": -0.187, "structure_is_from": "our own calculations"}, {"formula": "Ag", "share_of_atoms": 0.125}, {"formula": "H2", "share_of_atoms": 0.125}], "energy_above_that_mixture_meV_per_atom": 10}, "notes_on_the_results": {"notes": ["Through its 4 H, Ag shares corners with 4 Ag (Ag–H–Ag 173°). That count leaves out Cs.", "Another structure of this formula, one from our own calculations in space group C2/c, lies 9 meV per atom below the crystal. That structure has a formation energy of −0.139 eV per atom and 20.6 Å³ per atom, and is listed with 16 atoms in its primitive cell. On its own mesh of k-points, that structure's gap is 2.5 eV in r²SCAN.", "No moments survive from a start with parallel spins.", "The band gap is direct, at Γ."]}, "run_times": {"relaxation_and_ground_state": ["The learned potential PET-MAD, first guess at the structure, which DFT may not use (8 atoms): 17 s on 4 vCPUs (AMD EPYC).", "r²SCAN single point (8 atoms, 75 k-points, spin-polarised): 14 s on 4 vCPUs (Intel Xeon).", "r²SCAN relaxation, 3 runs (8 atoms): from 12 s (75 k-points, 2 steps) to 18 s (6×6×6 k-mesh, 4 steps) on 4 vCPUs (Intel Xeon), summing to 44 s.", "r²SCAN single point with band energies, 2 runs (8 atoms, 75 k-points): 10 s (bands at 3 k-points) and 12 s (bands at 59 k-points) on 4 vCPUs (Intel Xeon).", "Together these used 6.5 vCPU-minutes."]}}